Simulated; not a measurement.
{"formula": "Sr2PbI6", "space_group": "C2/m", "property": "electric field gradients and quadrupole couplings", "method": {"name": "r²SCAN+rVV10", "program": "dft", "known_error": "In our tests on 74 crystals, 83 quadrupole couplings of various elements lay typically 10% from the measured ones, and within 25% four times in five, though small ones can be far off."}, "notes": ["The gradients are for atoms at rest. Vzz is the tensor's principal value of largest size. A coupling is the size of eQVzz/h, for the isotope's tabulated quadrupole moment Q (Stone, IAEA, INDC(NDS)-0833, 2021). A site's number counts its element's sites in the structure's order.", "Spin–orbit coupling is left out, which can move the gradients at and beside Pb and I. In our tests it moved some heavy elements' by next to nothing, and Bi's in Bi₂Se₃ by over half.", "We haven't compared a gradient at Pb with measurement, so the known error doesn't cover it.", "The remaining notes are on the crystal's structure and ground state.", "Without spin–orbit coupling, the gap in r²SCAN+rVV10 of a halide of Tl or Pb is typically about 10% too narrow.", "With spin–orbit coupling a gap in r²SCAN+rVV10 is usually too narrow, so it needn't be nearer the real one than the gap without."], "structure": {"cell": {"a": 19.457, "b": 4.696, "c": 8.848, "beta": 97.9}, "sites": [["Sr", "4i", 0.3339, 0, 0.6708], ["Pb", "2a", 0, 0, 0], ["I", "4i", 0.1676, 0, 0.0717], ["I", "4i", 0.1642, 0, 0.5865], ["I", "4i", 0.5036, 0, 0.7472]], "relaxed_in": "r²SCAN+rVV10", "starting_structure": "a calculated one from the Alexandria database"}, "values": {"sites": {"Sr": {"Vzz_1e21_V_per_m2": 1.01, "asymmetry": 0.12, "isotope": "87Sr", "quadrupole_coupling_size_MHz": 7.45, "highest_NQR_line_MHz": 1.24}, "Pb": {"Vzz_1e21_V_per_m2": 2.45, "asymmetry": 0.01}, "I1": {"Vzz_1e21_V_per_m2": 12.0, "asymmetry": 0.1, "Vzz_axis": "towards a neighbouring Pb", "isotope": "127I", "quadrupole_coupling_size_MHz": 199, "highest_NQR_line_MHz": 59.7}, "I2": {"Vzz_1e21_V_per_m2": -2.21, "asymmetry": 0.48, "Vzz_axis": "at 58° to its shortest bond (to Sr)", "isotope": "127I", "quadrupole_coupling_size_MHz": 36.8, "highest_NQR_line_MHz": 10.6}, "I3": {"Vzz_1e21_V_per_m2": -12.2, "asymmetry": 0.29, "Vzz_axis": "towards a neighbouring Sr", "isotope": "127I", "quadrupole_coupling_size_MHz": 202, "highest_NQR_line_MHz": 59.7}}}, "ground_state": {"method": "r²SCAN+rVV10", "program": "dft", "energy_above_hull_meV_per_atom": 10, "magnetic_order": "none"}, "notes_on_the_results": {"notes": ["By Löwdin's projections, I1's p orbital along the axis of Vzz holds 1.70 electrons, and the two across it 1.81 each on average; I2's p orbital along the axis of Vzz holds 1.80 electrons, and the two across it 1.78 each on average; I3's p orbital along the axis of Vzz holds 1.84 electrons, and the two across it 1.73 each on average. These counts move charge from anions to cations, so they compare only between sites with like neighbours, and to about 0.03 electron. In our tests an imbalance of under 0.2 electron followed the gradient poorly."]}, "run_times": {"this_property": ["r²SCAN+rVV10 single point with electric field gradients (9 atoms, 135 k-points): 10 s on 16 vCPUs (Intel Xeon).", "r²SCAN+rVV10 single point (9 atoms, 135 k-points): 19 s on 16 vCPUs (Intel Xeon).", "Together these used 7.7 vCPU-minutes."]}}